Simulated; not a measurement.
{"title": "Selective deposition: a molecule's loss from a full layer of Et₂S₂ [diethyl disulfide] on bare Cu(111), by heat", "notation": "A star marks what is bound to the surface. Where an atom or a bond is called the face's, it may be the layer's.", "scope": "Only a few sorts of loss were searched, and “the by-product” is whatever leaves the layer. The molecule's going back as it came isn't among them. What a scission leaves on the metal wasn't followed further. No other isomer of what leaves was searched.", "series": [{"series": "Selective deposition: a molecule's loss from a layer of Et₂S₂ [diethyl disulfide] on each surface, by heat", "what_changes": "the surface"}, {"series": "Selective deposition: a molecule's loss from a layer of each inhibitor on bare Cu(111), by heat", "what_changes": "the inhibitor"}], "method": {"slab": "The slab was cut from the bulk crystal, with 4 atomic layers. The lowest 2 are held at the bulk's places. Its pattern was then repeated in a wider cell. It carries a layer of C₂H₅S from Et₂S₂, held by S–Cu bonds (Et₂S₂ → 2 C₂H₅S*), with 4 in the cell, or 2.7 per nm². Learned potentials proposed that packing, and it's full by our own criterion. For each sort of loss up to three molecules were tried, from the half that the potential finds better held (or the nearest pairs, for a disulfide), and the easiest is given. A weaker one may go sooner, and the last ones later. For this record DFT relaxed all but the 54 held atoms of the slab's 172 (Cu₁₀₈C₁₆H₄₀S₈), in a periodic cell of 13.08 by 13.08 Å at 120° (1.48 nm²) that is 27.5 Å high.", "dft": "Plane-wave PAW DFT, with a cutoff of 510 eV (around which the plane waves fade out), a 2×2 mesh of k-points shifted from Γ by 0.5 and 0.5 of a step, Gaussian smearing of 0.2 eV and a dipole correction. Each gas is one molecule in a box, at the same cutoff. Structures were converged on r²SCAN+rVV10's own forces, to 0.03 eV/Å unless a doubt says otherwise, by our optimiser, in which a learned potential only chooses the next point. Each energy is then a single point with a search for lower electronic states, magnetic ones included. The values in optB88-vdW, rev-vdW-DF2 and RPBE are such single points on r²SCAN+rVV10's structures, and not those methods' own minima or saddles. RPBE has no dispersion term, so can put a state that dispersion binds, as it does a large adsorbed molecule, far too high.", "search_for_reactions": "The sorts of reaction were chosen by rule, from the molecule's groups and the face's sites. Each was searched with the potential PET-MAD (PET-MAD-S 1.6, learned from r²SCAN without spin), with D3(BJ) added, from many conformers at a few sites of each kind, by climbing from half-made bonds and by driving them. DFT followed the likeliest paths of the likeliest sorts, going by their tops and by how firmly their products are held. A product is its own path's, where one was joined, and a lower one may lie at another site. A saddle has a negative curvature in DFT, and was followed down on both sides. No barrier was searched for between the layer and a path's own start. A lower path, or another reaction altogether, may exist.", "warnings": "The optimiser's points go through the program's interface for dynamics, which can warn of a trajectory's energy whenever the search jumps to an unrelated structure. A real change of electronic state at a given structure shows against its single point, and is then listed as a doubt.", "states": "All of these are r²SCAN+rVV10's, unless a key names another method. An atom's number is its place in the cell, and a bonded neighbour is any atom within about 1.3 times the sum of the covalent radii, which at a saddle can be a mere contact. Energies count from the surface before the step, with any arriving gas far away. An imaginary wavenumber is from DFT's curvature along a direction that the optimiser's model gave, so its size is a lower limit. The dipole is the whole cell's, and is positive where its positive end is on top. Lists of vibrations hold the other atoms still, and so can give a smaller imaginary one. Positions are those of the molecule and the atoms that hold it, with the vacuum along +z."}, "known_errors": ["This method's transition states missed our check against measurements: r²SCAN+rVV10 put 18 of 19, mostly of small molecules on silicon and metals, lower against the gas than experiments do, and was off by 0.38 eV on average (76% of their mean size, or 3.7 decades in a rate at 250 °C), and rev-vdW-DF2 by 0.30 eV (59%). A second check judged r²SCAN+rVV10's mean errors by pass marks that we fixed beforehand. Its measurements are mostly of small molecules, and its desorptions mostly of weakly bound ones, near 200 K. The 55 free-energy barriers to desorption from metals were 22% off, mostly too high, which passes, but is no better than guessing one value for all (rev-vdW-DF2 was 30% off, mostly too low, and misses). Without Au and Ag r²SCAN+rVV10's error is 32%, which would miss. The 31 on bare oxides and graphite were 18% off, which passes (rev-vdW-DF2 was 29% off, and misses). The 20 prefactors of desorption were 1.5 decades off, mostly too high, which only just passes, but is no better than guessing one value for all. The 16 free-energy barriers to a first reaction on metals were 26% off, mostly too low, which misses (rev-vdW-DF2 was 26% off, mostly too low, and misses). The 14 free-energy barriers to a layer's decomposition on metals were 51% off, mostly too high, which misses, and is no better than guessing one value for all (rev-vdW-DF2 was 50% off, and misses). The worst was four times too high, in a perfect layer that left its fragments no free site, and 3 more layers gave no value. The 10 chances that a precursor reacts at a collision were 4.2 decades off, too high in 8, which misses, and is no better than guessing one value for all (rev-vdW-DF2 was 4.0 decades off, too high in 8, and misses). About half of those references are our estimates from the dose that saturates a face, whereas the calculation is for its best site. The 12 chances that H₂ or CH₄ reacts at a collision with a metal were 1.6 decades off, too high in 12, which passes (rev-vdW-DF2 was 1.0 decades off, too high in 10, and passes). The 43 full layers' densities were 27% off, which misses. On metals the outcome was right for 42 of 43 molecules that react on heating, and 18 of 27 that leave whole, which misses. Another 5 of its slowest cases hadn't ended. No rate was checked for a precursor of Mo, Ru or Hf, on a native oxide, or for any precursor on a layer.", "Outside the rates, energies are electronic ones, extrapolated to no smearing, with no zero-point, thermal or entropy terms and no spin–orbit coupling. They hold for this slab and coverage, and the slab's size wasn't varied for this case.", "The layer is one small, perfect patch, and its neighbours' rearranging adds noise to every energy. A molecule beside a gap, a step or an earlier loss may go much sooner. One that has made further bonds to the face or to its neighbours, which this layer leaves out, may go much later.", "These are calculated steps on ideal slabs, and no forecast of whether or where a film grows, even where the methods agree. A rule that we built on such steps called 22 of 50 published cases of selective deposition rightly (44%), where always saying “no selectivity” gets 25."], "doubts": ["Some of these results are doubtful; see the notes after them."], "reactions": [{"sort": "S–C scission", "equation": "C₂H₅S* → C₂H₅* + S*", "reacting_bonds": {"where_the_path's_search_began": "with the C brought to a Cu atom bonded to nine Cu and one S, for the first molecule that was tried", "bonds_to_break": ["S159–C158"], "pairs_that_the_search_drew_together": ["C158–Cu88"]}, "outcome": "One saddle was found on the path.", "values": [{"quantity": "energy of the highest saddle, from the surface before it", "eV": {"r²SCAN+rVV10": 1.16, "optB88-vdW": 1.16, "rev-vdW-DF2": 1.14, "RPBE": 1.39}, "agreement": "The slab's 3 methods with dispersion agree on the sign, and span 0.02 eV, or 2% of r²SCAN+rVV10's value. RPBE, without dispersion, has the same sign as r²SCAN+rVV10."}, {"quantity": "reaction energy with all the products on the surface, from the surface before it", "eV": {"r²SCAN+rVV10": 0.26, "optB88-vdW": 0.43, "rev-vdW-DF2": 0.4, "RPBE": 0.69}, "agreement": "The slab's 3 methods with dispersion agree on the sign, and span 0.17 eV, or 65% of r²SCAN+rVV10's value. RPBE, without dispersion, has the same sign as r²SCAN+rVV10."}], "states": [{"state": "the path's start", "is": "a minimum", "energy_eV": 0.06, "lengths_Å": {"S159–C158": 1.86, "C158–Cu88": 3.14}, "other_bonds_since_the_reactants": "Cu93–S159 formed"}, {"state": "the saddle", "is": "a saddle", "energy_eV": 1.16, "lengths_Å": {"S159–C158": 2.46, "C158–Cu88": 2.24}, "imaginary_wavenumber_per_cm": 319, "bonded_neighbours_Å": {"Cu88": "S159 2.21, C158 2.24, 8 Cu at 2.44 to 2.81", "C158": "H163 1.09, H164 1.09, C157 1.50, Cu88 2.24", "S159": "Cu89 2.16, Cu88 2.21, Cu93 2.23"}, "bader_charges_e": {"Cu88": 0.25, "C158": -0.14, "S159": -0.57}, "work_function_eV": 3.31, "dipole_e_Å": 1.33, "other_bonds_since_the_reactants": "Cu93–S159 formed"}, {"state": "the path's end", "is": "a minimum", "energy_eV": 0.26, "lengths_Å": {"S159–C158": 3.46, "C158–Cu88": 2.03}, "bonded_neighbours_Å": {"Cu88": "C158 2.03, 9 Cu at 2.42 to 2.64", "C158": "H164 1.09, H163 1.10, C157 1.52, Cu88 2.03", "S159": "Cu89 2.18, Cu94 2.21, Cu93 2.23"}, "bader_charges_e": {"Cu88": 0.15, "C158": -0.21, "S159": -0.7}, "work_function_eV": 3.47, "dipole_e_Å": 1.21, "other_bonds_since_the_reactants": "Cu93–S159, Cu94–S159 and Cu103–S127 formed, and Cu88–S159 and Cu94–S127 parted"}], "vibrations_at_its_top": {"method": "r²SCAN+rVV10, harmonic, with imaginary wavenumbers written as negative", "moving_atoms": "CH2CuS", "zero_point_energy_less_the_reactants_eV": -0.06, "wavenumbers_per_cm": [3131, 3043, 1417, 1031, 991, 754, 610, 361, 345, 254, 219, 161, 153, 132, -275]}, "positions_Å": {"the saddle": "Cu88 5.04 3.82 12.58; Cu89 7.29 5.10 12.08; Cu93 7.24 2.50 12.10; C157 4.65 5.26 15.42; C158 4.60 3.91 14.78; S159 6.87 3.87 13.82; H163 5.03 3.10 15.36; H164 3.62 3.63 14.42", "the path's end": "Cu88 5.06 3.80 12.31; Cu89 7.22 5.09 12.12; Cu93 7.26 2.50 12.13; Cu94 9.51 3.78 12.15; C157 4.81 5.11 15.00; C158 4.56 3.81 14.28; S159 7.98 3.85 13.75; H163 5.30 3.05 14.55; H164 3.58 3.41 14.51"}}, {"sort": "loss of an alkene", "equation": "C₂H₅S* → C₂H₄ + SH*", "reacting_bonds": {"where_the_product's_search_began": "with a hydrogen going to an S atom bonded to one C and three Cu, for the second molecule that was tried", "bonds_to_form": ["H129–S127"], "bonds_to_break": ["S127–C126", "C125–H129"]}, "outcome": "No path for this step was found, so the barrier is unknown. The search ended thus: “It reacted in another way first.” The product is the lowest that a separate search with the potential found, relaxed by DFT.", "values": [{"quantity": "reaction energy with the by-product in the gas, from the surface before it", "eV": {"r²SCAN+rVV10": 1.29, "optB88-vdW": 1.21, "rev-vdW-DF2": 1.18, "RPBE": 0.54}, "agreement": "The slab's 3 methods with dispersion agree on the sign, and span 0.11 eV, or 9% of r²SCAN+rVV10's value. RPBE, without dispersion, has the same sign as r²SCAN+rVV10."}], "states": [{"state": "the surface after the step", "is": "a minimum", "lengths_Å": {"H129–S127": 1.37}, "bonded_neighbours_Å": {"S127": "H129 1.37, Cu98 2.31, Cu83 2.31, Cu94 2.55", "H129": "S127 1.37"}, "bader_charges_e": {"S127": -0.4, "H129": -0.01}, "work_function_eV": 3.43, "dipole_e_Å": 1.23}]}], "other_sorts_that_were_searched": [{"sort": "joining as a disulfide", "equation": "2 C₂H₅S* → (C₂H₅S)₂", "outcome": "The potential ranked it behind those above, so DFT didn't follow it."}], "rates": {"about": "Rates are by transition-state theory, from each named method's energies on r²SCAN+rVV10's structures, with a value for each temperature. The spread is the range of the methods' logarithms. rev-vdW-DF2 and optB88-vdW are close kin, so their agreement shows little. Gases are ideal, with their translation, rigid rotation, symmetry number and spin. Calculated vibrations are r²SCAN+rVV10's harmonic ones, of the whole molecule and of the surface's light atoms that it engages. A small imaginary one counts as real, and any under 50 cm⁻¹ is raised to that. Estimated vibrations come from a rule of ours, which turns a gas's rigid motions into soft vibrations and is fitted to calculated ones, so their prefactors are only typical ones. On 919 calculated states, most of them outside that fit, it misses the free energy's thermal part by 12% on average (about 13-fold in a rate at 280 °C), and by far more with bulky ligands, so it's shifted to match a like calculated state where there is one. Every site is taken to cover 0.2 nm², to match the calculated one, to ignore its neighbours and to trap each molecule that strikes it while it's empty. Desorption follows from that by detailed balance. “At once” marks a constant over kT/h, about 10¹³ s⁻¹, where this theory fails and no spread is given. A reaction's rate is how fast an unreacted site is converted for good, if that were its only reaction. A product can fall back until its by-product leaves, or until a further step uses it up, which is assumed to take a second. Only the time that a site spends unreacted is counted, so a rate can exceed that step's. A layer's group that leaves as a molecule counts as lost only once it's in the gas. Tunnelling, other conformers and a weakly bound molecule's free gliding are left out, so the spread isn't the whole error. These are single steps on an ideal face, and not rates of growth.", "celsius": [150, 250, 350, 450], "reactions": [{"equation": "C₂H₅S* → C₂H₅* + S*", "note": "By r²SCAN+rVV10 at 150 °C its product mostly falls back, so its rate rests on the assumed further step, and would be higher if that is quicker, as when its parts move apart on the metal or one of them desorbs.", "vibrations": "calculated and estimated", "over_its_transition_state": {"log10_prefactor_per_second_at_250_C": 13.1, "arrhenius_activation_energy_eV_at_250_C": {"r²SCAN+rVV10": 1.13, "rev-vdW-DF2": 1.11, "optB88-vdW": 1.14}, "log10_rate_constant_per_second": {"r²SCAN+rVV10": [-0.4, 2.2, 3.9, 5.2], "rev-vdW-DF2": [-0.1, 2.4, 4.1, 5.3], "optB88-vdW": [-0.5, 2.1, 3.9, 5.2], "spread": [0.4, 0.3, 0.2, 0.1]}}, "log10_reverse_rate_constant_per_second": {"r²SCAN+rVV10": [2.3, 4.4, 5.9, 6.9], "rev-vdW-DF2": [4.2, 6.0, 7.2, 8.1], "optB88-vdW": [4.2, 6.0, 7.2, 8.1], "spread": [1.9, 1.6, 1.3, 1.2]}, "log10_rate_of_first_reaching_its_product_per_site_per_second": {"r²SCAN+rVV10": [-0.4, 2.2, 3.9, 5.2], "rev-vdW-DF2": [-0.1, 2.4, 4.1, 5.3], "optB88-vdW": [-0.5, 2.1, 3.9, 5.2], "spread": [0.4, 0.3, 0.2, 0.1]}, "log10_rate_per_site_per_second_if_it_were_the_only_reaction": {"r²SCAN+rVV10": [-2.6, -2.2, -1.9, -1.7], "rev-vdW-DF2": [-4.4, -3.6, -3.1, -2.7], "optB88-vdW": [-4.7, -3.9, -3.3, -2.9], "spread": [2.1, 1.7, 1.4, 1.2]}}, {"equation": "C₂H₅S* → C₂H₄ + SH*", "note": "No path was found, so it has no rate."}]}, "notes_on_the_results": {"doubts": ["In C₂H₅S* → C₂H₅* + S* nothing was followed to the gas. Its products lie where the path ended, which may be far above their lowest places. So the molecule may decompose nearly as fast as it crosses that top."]}, "run_times": ["r²SCAN+rVV10 relaxation, with the learned potential PET-MAD choosing the steps, 2 runs (166 to 172 atoms): 243 to 308 s each on 16 vCPUs (AMD EPYC, Intel Xeon).", "r²SCAN+rVV10 single point, with a search for lower electronic states, 6 runs (166 to 172 atoms): 1,042 to 2,819 s each on 16 vCPUs (AMD EPYC, Intel Xeon).", "search for the step's paths with the learned potential PET-MAD and D3(BJ), 3 runs (172 atoms): 1,089 to 8,827 s each on 32 vCPUs (AMD EPYC, Intel Xeon).", "r²SCAN+rVV10 search for saddles and their ends in the DFT code, with the learned potential PET-MAD choosing the steps, 2 runs (172 atoms): 5,250 to 20,275 s each on 16 vCPUs (AMD EPYC).", "rev-vdW-DF2 single point, with a search for lower electronic states, 2 runs (166 to 172 atoms): 515 to 2,870 s each on 16 vCPUs (AMD EPYC, Intel Xeon).", "optB88-vdW single point, with a search for lower electronic states, 2 runs (166 to 172 atoms): 573 to 1,670 s each on 16 vCPUs (AMD EPYC, Intel Xeon).", "RPBE single point, with a search for lower electronic states, 2 runs (166 to 172 atoms): 1,490 to 1,533 s each on 16 vCPUs (Intel Xeon).", "rev-vdW-DF2 single points on 2 structures in the DFT code, with a search for lower electronic states (172 atoms): 1,607 s on 16 vCPUs (AMD EPYC).", "optB88-vdW single points on 2 structures in the DFT code, with a search for lower electronic states (172 atoms): 5,391 s on 16 vCPUs (Intel Xeon).", "RPBE single points on 2 structures in the DFT code, with a search for lower electronic states (172 atoms): 1,247 s on 16 vCPUs (Intel Xeon).", "search for the lowest product with the learned potential PET-MAD and D3(BJ) (172 atoms): 564 s on 32 vCPUs (Intel Xeon).", "r²SCAN+rVV10 relaxation of a molecule in the DFT code, with the learned potential PET-MAD choosing the steps (6 atoms): 20 s on 8 vCPUs (AMD EPYC).", "r²SCAN+rVV10 single point of a molecule in the DFT code, with a search for lower electronic states (6 atoms): 27 s on 8 vCPUs (AMD EPYC).", "r²SCAN+rVV10 search near a path's top in the DFT code, with the learned potential PET-MAD choosing the steps (172 atoms): 1,992 s on 16 vCPUs (Intel Xeon).", "rev-vdW-DF2 single point of a molecule in the DFT code, with a search for lower electronic states (6 atoms): 16 s on 8 vCPUs (Intel Xeon).", "optB88-vdW single point of a molecule in the DFT code, with a search for lower electronic states (6 atoms): 20 s on 8 vCPUs (Intel Xeon).", "RPBE single point of a molecule in the DFT code, with a search for lower electronic states (6 atoms): 9 s on 8 vCPUs (Intel Xeon).", "r²SCAN+rVV10 force constants by finite differences in the DFT code, 2 runs (172 atoms): 1,859 to 4,607 s each on 16 vCPUs (AMD EPYC, Intel Xeon)."]}